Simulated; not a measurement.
{"material": "amorphous Hf₀.₈In₀.₂O₁.₉ on GaN", "family": "amorphous insulators on GaN and silicon carbide", "design": {"channel": "GaN", "host": "Hf", "guest": "In", "share": 0.2, "nitrogen": 0}, "what": "one periodic stack of amorphous Hf₀.₈In₀.₂O₁.₉ and GaN(0001), with two interfaces", "formula": "Ga120Hf32In8H18N120O85", "method": "Quenched from the melt with the learned potential PET-MAD, and partly relaxed in r²SCAN with the channel's inner planes held. The barriers use this stack's line-up, HSE06 edges for the channel, and dielectric-dependent PBE0 edges for the vibrating glass. The channel is two mirrored halves, whose backs are capped with hydrogen and face each other across a gap.", "check_against_measurements": {"summary": "Barriers for holes were compared with 18 photoemission values from three groups, mostly of simple oxides on GaN. A change of insulator within one group's values was 0.63 eV off, against 1.03 eV for predicting no change, but among the metal oxides alone it was hardly better than predicting no change. Barriers for electrons failed the same check (1.6 eV off, no better than no change), and oxynitrides, the interface's own dipole and the other properties are unchecked.", "properties": {"barrier for holes": {"bar": "missed, with an error in a change of 0.63 eV, where 0.5 was allowed and predicting no change gives 1.03", "least_change_taken_as_resolved": "0.65 eV"}}, "failed": {"barrier for electrons": "an error in a change of 1.63 eV, against a bar of 0.50 and 1.60 for predicting no change"}}, "known_limit": "Against 12 measured cases on GaN and SiC, ten of this method's conduction edges were within about 0.8 eV, as often high as low. MgO's was about 3 eV too low, and that of an oxide of Al and Ti 1.5 eV too high. So a change in the barrier for electrons between insulators was no better than predicting none.", "caveats": ["By our own rule, a cell is partly crystallised if its cations' strongest Bragg peak is over half a perfect crystal's. Glassy ones have 0.15 to 0.4 of it, and some lie between.", "The hybrid's gaps of these glasses can miss those of real films by about 2 eV either way. Silica's is 9.9 eV against a measured 8.9 (Afanas'ev and Stesmans, 2000), and MgO's barriers on GaN are 2.3 eV for holes and 0.1 for electrons, against a measured 1.2 and 2.8 (Supardan and colleagues, 2019)."], "against_photoemission": "This very pair wasn't compared. In the check's HfO₂ on GaN, the barrier for holes is 0.31 eV above the median of 2 series of measurements (whose values span 1.3 eV). This design may miss by another amount.", "quench_ps": 13.8, "partly_crystallised": false, "strongest_bragg_peak_of_the_cations": 0.263, "barriers_ev": {"electrons": 0.75, "holes": 1.08}, "r2scan_gap_at_one_k_point_ev": 2.343, "largest_force_left_ev_angstrom": 0.112, "structure_from_learned_potential": {"lattice_angstrom": [[9.567, 5.524, 0.0], [-9.567, 5.524, 0.0], [0.0, 0.0, 46.515]], "sites_fractional": [["Ga", 0.9958, 0.4943, 0.603], ["Ga", 0.1659, 0.8362, 0.6036], ["Ga", 0.9994, 0.0024, 0.6031], ["Ga", 0.1682, 0.3389, 0.6049], ["Ga", 0.3362, 0.6714, 0.6014], ["Ga", 0.3292, 0.164, 0.601], ["Ga", 0.4956, 0.498, 0.6026], ["Ga", 0.6675, 0.8358, 0.6031], ["Ga", 0.5017, 0.0021, 0.6014], ["Ga", 0.6654, 0.3307, 0.6045], ["Ga", 0.8347, 0.6676, 0.6052], ["Ga", 0.8299, 0.1646, 0.6022], ["N", 0.1627, 0.6663, 0.5904], ["N", 0.3315, 0.9978, 0.5887], ["N", 0.1644, 0.1707, 0.5894], ["N", 0.3331, 0.5024, 0.5887], ["N", 0.5034, 0.8356, 0.588], ["N", 0.4995, 0.3319, 0.5898], ["N", 0.6668, 0.6662, 0.5907], ["N", 0.8334, 0.0003, 0.589], ["N", 0.6675, 0.1697, 0.5884], ["N", 0.8305, 0.4995, 0.5902], ["N", 0.9982, 0.8344, 0.5898], ["N", 0.9991, 0.3317, 0.5896], ["Ga", 0.1658, 0.6666, 0.5478], ["Ga", 0.3329, 0.9992, 0.547], ["Ga", 0.1658, 0.1676, 0.5475], ["Ga", 0.333, 0.4998, 0.5472], ["Ga", 0.501, 0.8336, 0.5468], ["Ga", 0.5008, 0.3334, 0.5476], ["Ga", 0.6672, 0.6669, 0.5481], ["Ga", 0.8333, 0.9998, 0.5473], ["Ga", 0.667, 0.1677, 0.547], ["Ga", 0.8326, 0.4999, 0.548], ["Ga", 0.9994, 0.8332, 0.5478], ["Ga", 0.0004, 0.3332, 0.5476], ["N", 0.0, 0.5, 0.5336], ["N", 0.1667, 0.8333, 0.5336], ["N", 0.0, 0.0, 0.5336], ["N", 0.1667, 0.3333, 0.5336], ["N", 0.3333, 0.6667, 0.5336], ["N", 0.3333, 0.1667, 0.5336], ["N", 0.5, 0.5, 0.5336], ["N", 0.6667, 0.8333, 0.5336], ["N", 0.5, 0.0, 0.5336], ["N", 0.6667, 0.3333, 0.5336], ["N", 0.8333, 0.6667, 0.5336], ["N", 0.8333, 0.1667, 0.5336], ["Ga", 0.0, 0.5, 0.4915], ["Ga", 0.1667, 0.8333, 0.4915], ["Ga", 0.0, 0.0, 0.4915], ["Ga", 0.1667, 0.3333, 0.4915], ["Ga", 0.3333, 0.6667, 0.4915], ["Ga", 0.3333, 0.1667, 0.4915], ["Ga", 0.5, 0.5, 0.4915], ["Ga", 0.6667, 0.8333, 0.4915], ["Ga", 0.5, 0.0, 0.4915], ["Ga", 0.6667, 0.3333, 0.4915], ["Ga", 0.8333, 0.6667, 0.4915], ["Ga", 0.8333, 0.1667, 0.4915], ["N", 0.1667, 0.6667, 0.4778], ["N", 0.3333, 1.0, 0.4778], ["N", 0.1667, 0.1667, 0.4778], ["N", 0.3333, 0.5, 0.4778], ["N", 0.5, 0.8333, 0.4778], ["N", 0.5, 0.3333, 0.4778], ["N", 0.6667, 0.6667, 0.4778], ["N", 0.8333, 1.0, 0.4778], ["N", 0.6667, 0.1667, 0.4778], ["N", 0.8333, 0.5, 0.4778], ["N", 0.0, 0.8333, 0.4778], ["N", 1.0, 0.3333, 0.4778], ["Ga", 0.1667, 0.6667, 0.4357], ["Ga", 0.3333, 1.0, 0.4357], ["Ga", 0.1667, 0.1667, 0.4357], ["Ga", 0.3333, 0.5, 0.4357], ["Ga", 0.5, 0.8333, 0.4357], ["Ga", 0.5, 0.3333, 0.4357], ["Ga", 0.6667, 0.6667, 0.4357], ["Ga", 0.8333, 1.0, 0.4357], ["Ga", 0.6667, 0.1667, 0.4357], ["Ga", 0.8333, 0.5, 0.4357], ["Ga", 0.0, 0.8333, 0.4357], ["Ga", 1.0, 0.3333, 0.4357], ["N", 0.0, 0.5, 0.4219], ["N", 0.1667, 0.8333, 0.4219], ["N", 0.0, 0.0, 0.4219], ["N", 0.1667, 0.3333, 0.4219], ["N", 0.3333, 0.6667, 0.4219], ["N", 0.3333, 0.1667, 0.4219], ["N", 0.5, 0.5, 0.4219], ["N", 0.6667, 0.8333, 0.4219], ["N", 0.5, 0.0, 0.4219], ["N", 0.6667, 0.3333, 0.4219], ["N", 0.8333, 0.6667, 0.4219], ["N", 0.8333, 0.1667, 0.4219], ["Ga", 0.0, 0.5, 0.3799], ["Ga", 0.1667, 0.8333, 0.3799], ["Ga", 0.0, 0.0, 0.3799], ["Ga", 0.1667, 0.3333, 0.3799], ["Ga", 0.3333, 0.6667, 0.3799], ["Ga", 0.3333, 0.1667, 0.3799], ["Ga", 0.5, 0.5, 0.3799], ["Ga", 0.6667, 0.8333, 0.3799], ["Ga", 0.5, 0.0, 0.3799], ["Ga", 0.6667, 0.3333, 0.3799], ["Ga", 0.8333, 0.6667, 0.3799], ["Ga", 0.8333, 0.1667, 0.3799], ["N", 0.1667, 0.6667, 0.3661], ["N", 0.3333, 1.0, 0.3661], ["N", 0.1667, 0.1667, 0.3661], ["N", 0.3333, 0.5, 0.3661], ["N", 0.5, 0.8333, 0.3661], ["N", 0.5, 0.3333, 0.3661], ["N", 0.6667, 0.6667, 0.3661], ["N", 0.8333, 1.0, 0.3661], ["N", 0.6667, 0.1667, 0.3661], ["N", 0.8333, 0.5, 0.3661], ["N", 0.0, 0.8333, 0.3661], ["N", 1.0, 0.3333, 0.3661], ["H", 0.3333, 1.0, 0.3442], ["H", 0.1667, 0.1667, 0.3442], ["H", 0.3333, 0.5, 0.3442], ["H", 0.5, 0.8333, 0.3442], ["H", 0.6667, 0.6667, 0.3442], ["H", 0.6667, 0.1667, 0.3442], ["H", 0.8333, 0.5, 0.3442], ["H", 0.0, 0.8333, 0.3442], ["H", 1.0, 0.3333, 0.3442], ["Ga", 0.0029, 0.5023, 0.0003], ["Ga", 0.1664, 0.8317, 0.0034], ["Ga", 0.9957, 0.999, 0.0002], ["Ga", 0.1634, 0.3302, 0.9999], ["Ga", 0.3335, 0.6652, 0.9995], ["Ga", 0.3333, 0.1675, 0.9991], ["Ga", 0.501, 0.5026, 0.0009], ["Ga", 0.6665, 0.8351, 0.9988], ["Ga", 0.5001, 0.9998, 0.0013], ["Ga", 0.6684, 0.3339, 0.0007], ["Ga", 0.8328, 0.6678, 0.0004], ["Ga", 0.8314, 0.1668, 0.0019], ["N", 0.1684, 0.6656, 0.0151], ["N", 0.3341, 0.0028, 0.0138], ["N", 0.1675, 0.1657, 0.0131], ["N", 0.3314, 0.4958, 0.0138], ["N", 0.4984, 0.8327, 0.0135], ["N", 0.4998, 0.3326, 0.0133], ["N", 0.6674, 0.6686, 0.014], ["N", 0.8302, 0.0004, 0.0147], ["N", 0.6649, 0.1672, 0.0145], ["N", 0.834, 0.5003, 0.0135], ["N", 0.9986, 0.8343, 0.0143], ["N", 0.9991, 0.3342, 0.0141], ["Ga", 0.1673, 0.666, 0.0564], ["Ga", 0.3339, 0.0011, 0.056], ["Ga", 0.167, 0.1666, 0.0554], ["Ga", 0.333, 0.4993, 0.0557], ["Ga", 0.5, 0.8328, 0.0555], ["Ga", 0.4998, 0.3331, 0.0556], ["Ga", 0.667, 0.6675, 0.0557], ["Ga", 0.8325, 0.9994, 0.056], ["Ga", 0.6666, 0.1668, 0.0563], ["Ga", 0.8338, 0.5003, 0.0557], ["Ga", 0.9993, 0.8336, 0.0561], ["Ga", 0.0003, 0.3337, 0.056], ["N", 0.0, 0.5, 0.0696], ["N", 0.1667, 0.8333, 0.0696], ["N", 0.0, 0.0, 0.0696], ["N", 0.1667, 0.3333, 0.0696], ["N", 0.3333, 0.6667, 0.0696], ["N", 0.3333, 0.1667, 0.0696], ["N", 0.5, 0.5, 0.0696], ["N", 0.6667, 0.8333, 0.0696], ["N", 0.5, 0.0, 0.0696], ["N", 0.6667, 0.3333, 0.0696], ["N", 0.8333, 0.6667, 0.0696], ["N", 0.8333, 0.1667, 0.0696], ["Ga", 0.0, 0.5, 0.1117], ["Ga", 0.1667, 0.8333, 0.1117], ["Ga", 0.0, 0.0, 0.1117], ["Ga", 0.1667, 0.3333, 0.1117], ["Ga", 0.3333, 0.6667, 0.1117], ["Ga", 0.3333, 0.1667, 0.1117], ["Ga", 0.5, 0.5, 0.1117], ["Ga", 0.6667, 0.8333, 0.1117], ["Ga", 0.5, 0.0, 0.1117], ["Ga", 0.6667, 0.3333, 0.1117], ["Ga", 0.8333, 0.6667, 0.1117], ["Ga", 0.8333, 0.1667, 0.1117], ["N", 0.1667, 0.6667, 0.1254], ["N", 0.3333, 1.0, 0.1254], ["N", 0.1667, 0.1667, 0.1254], ["N", 0.3333, 0.5, 0.1254], ["N", 0.5, 0.8333, 0.1254], ["N", 0.5, 0.3333, 0.1254], ["N", 0.6667, 0.6667, 0.1254], ["N", 0.8333, 1.0, 0.1254], ["N", 0.6667, 0.1667, 0.1254], ["N", 0.8333, 0.5, 0.1254], ["N", 0.0, 0.8333, 0.1254], ["N", 1.0, 0.3333, 0.1254], ["Ga", 0.1667, 0.6667, 0.1675], ["Ga", 0.3333, 1.0, 0.1675], ["Ga", 0.1667, 0.1667, 0.1675], ["Ga", 0.3333, 0.5, 0.1675], ["Ga", 0.5, 0.8333, 0.1675], ["Ga", 0.5, 0.3333, 0.1675], ["Ga", 0.6667, 0.6667, 0.1675], ["Ga", 0.8333, 1.0, 0.1675], ["Ga", 0.6667, 0.1667, 0.1675], ["Ga", 0.8333, 0.5, 0.1675], ["Ga", 0.0, 0.8333, 0.1675], ["Ga", 1.0, 0.3333, 0.1675], ["N", 0.0, 0.5, 0.1813], ["N", 0.1667, 0.8333, 0.1813], ["N", 0.0, 0.0, 0.1813], ["N", 0.1667, 0.3333, 0.1813], ["N", 0.3333, 0.6667, 0.1813], ["N", 0.3333, 0.1667, 0.1813], ["N", 0.5, 0.5, 0.1813], ["N", 0.6667, 0.8333, 0.1813], ["N", 0.5, 0.0, 0.1813], ["N", 0.6667, 0.3333, 0.1813], ["N", 0.8333, 0.6667, 0.1813], ["N", 0.8333, 0.1667, 0.1813], ["Ga", 0.0, 0.5, 0.2233], ["Ga", 0.1667, 0.8333, 0.2233], ["Ga", 0.0, 0.0, 0.2233], ["Ga", 0.1667, 0.3333, 0.2233], ["Ga", 0.3333, 0.6667, 0.2233], ["Ga", 0.3333, 0.1667, 0.2233], ["Ga", 0.5, 0.5, 0.2233], ["Ga", 0.6667, 0.8333, 0.2233], ["Ga", 0.5, 0.0, 0.2233], ["Ga", 0.6667, 0.3333, 0.2233], ["Ga", 0.8333, 0.6667, 0.2233], ["Ga", 0.8333, 0.1667, 0.2233], ["N", 0.1667, 0.6667, 0.2371], ["N", 0.3333, 1.0, 0.2371], ["N", 0.1667, 0.1667, 0.2371], ["N", 0.3333, 0.5, 0.2371], ["N", 0.5, 0.8333, 0.2371], ["N", 0.5, 0.3333, 0.2371], ["N", 0.6667, 0.6667, 0.2371], ["N", 0.8333, 1.0, 0.2371], ["N", 0.6667, 0.1667, 0.2371], ["N", 0.8333, 0.5, 0.2371], ["N", 0.0, 0.8333, 0.2371], ["N", 1.0, 0.3333, 0.2371], ["H", 0.3333, 1.0, 0.259], ["H", 0.1667, 0.1667, 0.259], ["H", 0.3333, 0.5, 0.259], ["H", 0.5, 0.8333, 0.259], ["H", 0.6667, 0.6667, 0.259], ["H", 0.6667, 0.1667, 0.259], ["H", 0.8333, 0.5, 0.259], ["H", 0.0, 0.8333, 0.259], ["H", 1.0, 0.3333, 0.259], ["Hf", 0.0654, 0.217, 0.7215], ["O", 0.5387, 0.7212, 0.8089], ["Hf", 0.1791, 0.4938, 0.936], ["O", 0.6066, 0.5114, 0.9091], ["Hf", 0.2737, 0.5389, 0.6703], ["O", 0.6557, 0.9604, 0.7548], ["O", 0.5272, 0.3444, 0.7401], ["Hf", 0.9211, 0.8444, 0.7254], ["O", 0.3512, 0.1746, 0.9569], ["O", 0.7733, 0.1523, 0.8005], ["O", 0.8186, 0.1538, 0.642], ["O", 0.7701, 0.8148, 0.6977], ["In", 0.3154, 0.9811, 0.9387], ["Hf", 0.6577, 0.1459, 0.9358], ["In", 0.2692, 0.5514, 0.7432], ["Hf", 0.7217, 0.4464, 0.722], ["Hf", 0.4456, 0.5213, 0.8766], ["O", 0.2814, 0.4442, 0.9049], ["Hf", 0.0212, 0.9227, 0.8831], ["O", 0.66, 0.3214, 0.9596], ["O", 0.1859, 0.3856, 0.6431], ["O", 0.1141, 0.644, 0.8024], ["O", 0.6622, 0.8381, 0.9601], ["O", 0.4786, 0.5851, 0.742], ["O", 0.9762, 0.0187, 0.9622], ["O", 0.6579, 0.3105, 0.6451], ["O", 0.1438, 0.8427, 0.6439], ["O", 0.6848, 0.9947, 0.8492], ["O", 0.0174, 0.0577, 0.8547], ["O", 0.2246, 0.275, 0.7508], ["O", 0.7439, 0.775, 0.7527], ["O", 0.3655, 0.2944, 0.875], ["Hf", 0.5921, 0.793, 0.7269], ["O", 0.9889, 0.3377, 0.9136], ["Hf", 0.7243, 0.7202, 0.7935], ["O", 0.649, 0.9549, 0.693], ["O", 0.4838, 0.1466, 0.8336], ["O", 0.018, 0.0398, 0.6956], ["Hf", 0.4721, 0.8688, 0.6692], ["O", 0.7229, 0.0467, 0.9103], ["Hf", 0.1623, 0.0136, 0.6681], ["O", 0.9698, 0.4779, 0.6432], ["O", 0.5971, 0.4945, 0.8544], ["Hf", 0.9614, 0.4406, 0.8793], ["O", 0.4864, 0.487, 0.6426], ["O", 0.3118, 0.1512, 0.6403], ["O", 0.3541, 0.2192, 0.7898], ["O", 0.8094, 0.3931, 0.7595], ["O", 0.002, 0.0117, 0.6434], ["O", 0.3983, 0.8697, 0.8033], ["In", 0.682, 0.7002, 0.9364], ["Hf", 0.5396, 0.2846, 0.8635], ["O", 0.8444, 0.6711, 0.9604], ["Hf", 0.3897, 0.0505, 0.7959], ["O", 0.0738, 0.6263, 0.8575], ["O", 0.2751, 0.9648, 0.7486], ["O", 0.5143, 0.0025, 0.6399], ["Hf", 0.9637, 0.5797, 0.7699], ["Hf", 0.5198, 0.3471, 0.9383], ["O", 0.1321, 0.8624, 0.9121], ["O", 0.32, 0.6285, 0.9614], ["O", 0.4176, 0.9308, 0.9046], ["O", 0.1899, 0.6621, 0.684], ["Hf", 0.7494, 0.1749, 0.7593], ["Hf", 0.897, 0.1108, 0.8297], ["O", 0.1195, 0.6218, 0.7435], ["O", 0.3787, 0.9514, 0.6936], ["O", 0.1937, 0.4196, 0.7072], ["Hf", 0.3311, 0.65, 0.8162], ["O", 0.2914, 0.5134, 0.7854], ["Hf", 0.8393, 0.0152, 0.67], ["O", 0.3861, 0.7786, 0.8587], ["Hf", 0.1455, 0.1154, 0.7818], ["Hf", 0.776, 0.592, 0.8788], ["O", 0.0233, 0.5285, 0.9607], ["Hf", 0.5712, 0.899, 0.8827], ["In", 0.6142, 0.9345, 0.8032], ["O", 0.0125, 0.0125, 0.7496], ["O", 0.3554, 0.699, 0.6404], ["In", 0.4449, 0.1322, 0.7249], ["O", 0.8827, 0.4882, 0.6927], ["O", 0.9002, 0.693, 0.7958], ["O", 0.8437, 0.6658, 0.6458], ["O", 0.5027, 0.0191, 0.9608], ["O", 0.9104, 0.2052, 0.691], ["O", 0.7657, 0.3974, 0.8647], ["O", 0.1489, 0.6259, 0.9101], ["Hf", 0.9647, 0.1508, 0.9371], ["O", 0.9039, 0.7511, 0.8527], ["O", 0.6243, 0.4881, 0.6908], ["In", 0.1539, 0.266, 0.8742], ["O", 0.3938, 0.7694, 0.7317], ["O", 0.1751, 0.9037, 0.8591], ["O", 0.0641, 0.1964, 0.8051], ["O", 0.6868, 0.8457, 0.6432], ["O", 0.4757, 0.6762, 0.6862], ["O", 0.5243, 0.5007, 0.9615], ["In", 0.6522, 0.6567, 0.6649], ["Hf", 0.0627, 0.7706, 0.825], ["O", 0.1237, 0.313, 0.96], ["O", 0.816, 0.1759, 0.9617], ["O", 0.8858, 0.5452, 0.9069], ["O", 0.8127, 0.9198, 0.8092], ["O", 0.5409, 0.1273, 0.7657], ["O", 0.168, 0.953, 0.8021], ["O", 0.0699, 0.8259, 0.6983], ["O", 0.3242, 0.1694, 0.6939], ["O", 0.9438, 0.2365, 0.7479], ["O", 0.5978, 0.5166, 0.7917], ["Hf", 0.0096, 0.6519, 0.6663], ["O", 0.8497, 0.7751, 0.9049], ["Hf", 0.2394, 0.8092, 0.7218], ["Hf", 0.2379, 0.7869, 0.8816], ["Hf", 0.811, 0.3009, 0.6706], ["O", 0.991, 0.2976, 0.8566], ["O", 0.3168, 0.5103, 0.8465], ["O", 0.5593, 0.2274, 0.9071], ["In", 0.4807, 0.3133, 0.6645], ["Hf", 0.0051, 0.6769, 0.9387], ["O", 0.1675, 0.8263, 0.9642], ["Hf", 0.4356, 0.4132, 0.7672], ["O", 0.0684, 0.106, 0.9069], ["O", 0.5666, 0.7209, 0.8928], ["O", 0.6694, 0.2476, 0.7065], ["O", 0.8802, 0.6457, 0.7378]]}, "structure_after_r2scan": {"lattice_angstrom": [[9.567, 5.524, 0.0], [-9.567, 5.524, 0.0], [0.0, 0.0, 46.515]], "sites_fractional": [["Ga", 0.9988, 0.4957, 0.6028], ["Ga", 0.1683, 0.8377, 0.6034], ["Ga", 0.0019, 0.0031, 0.6031], ["Ga", 0.1699, 0.3386, 0.6045], ["Ga", 0.3387, 0.6723, 0.6009], ["Ga", 0.3318, 0.165, 0.6011], ["Ga", 0.4971, 0.4989, 0.6028], ["Ga", 0.6707, 0.8366, 0.6029], ["Ga", 0.5037, 0.0017, 0.6017], ["Ga", 0.6679, 0.3315, 0.6043], ["Ga", 0.8378, 0.668, 0.605], ["Ga", 0.832, 0.1651, 0.6021], ["N", 0.1654, 0.6677, 0.5902], ["N", 0.3343, 0.999, 0.5887], ["N", 0.1671, 0.171, 0.5893], ["N", 0.3348, 0.5027, 0.5885], ["N", 0.5063, 0.8366, 0.5879], ["N", 0.5019, 0.3334, 0.5899], ["N", 0.6691, 0.6661, 0.5907], ["N", 0.8363, 0.0016, 0.5888], ["N", 0.6687, 0.1695, 0.5885], ["N", 0.8331, 0.5, 0.5901], ["N", 0.0005, 0.8351, 0.5897], ["N", 0.0009, 0.3322, 0.5894], ["Ga", 0.1661, 0.6669, 0.5477], ["Ga", 0.3333, 0.9994, 0.5471], ["Ga", 0.1661, 0.1676, 0.5475], ["Ga", 0.3333, 0.4998, 0.5472], ["Ga", 0.5014, 0.834, 0.5468], ["Ga", 0.501, 0.3336, 0.5477], ["Ga", 0.6674, 0.6667, 0.5481], ["Ga", 0.8338, 0.0002, 0.5472], ["Ga", 0.6671, 0.1675, 0.5471], ["Ga", 0.8329, 0.5001, 0.548], ["Ga", 0.9996, 0.8334, 0.5478], ["Ga", 0.0005, 0.3331, 0.5476], ["N", 0.0, 0.5, 0.5336], ["N", 0.1667, 0.8333, 0.5336], ["N", 0.0, 0.0, 0.5336], ["N", 0.1667, 0.3333, 0.5336], ["N", 0.3333, 0.6667, 0.5336], ["N", 0.3333, 0.1667, 0.5336], ["N", 0.5, 0.5, 0.5336], ["N", 0.6667, 0.8333, 0.5336], ["N", 0.5, 0.0, 0.5336], ["N", 0.6667, 0.3333, 0.5336], ["N", 0.8333, 0.6667, 0.5336], ["N", 0.8333, 0.1667, 0.5336], ["Ga", 0.0, 0.5, 0.4915], ["Ga", 0.1667, 0.8333, 0.4915], ["Ga", 0.0, 0.0, 0.4915], ["Ga", 0.1667, 0.3333, 0.4915], ["Ga", 0.3333, 0.6667, 0.4915], ["Ga", 0.3333, 0.1667, 0.4915], ["Ga", 0.5, 0.5, 0.4915], ["Ga", 0.6667, 0.8333, 0.4915], ["Ga", 0.5, 0.0, 0.4915], ["Ga", 0.6667, 0.3333, 0.4915], ["Ga", 0.8333, 0.6667, 0.4915], ["Ga", 0.8333, 0.1667, 0.4915], ["N", 0.1667, 0.6667, 0.4778], ["N", 0.3333, 1.0, 0.4778], ["N", 0.1667, 0.1667, 0.4778], ["N", 0.3333, 0.5, 0.4778], ["N", 0.5, 0.8333, 0.4778], ["N", 0.5, 0.3333, 0.4778], ["N", 0.6667, 0.6667, 0.4778], ["N", 0.8333, 1.0, 0.4778], ["N", 0.6667, 0.1667, 0.4778], ["N", 0.8333, 0.5, 0.4778], ["N", 0.0, 0.8333, 0.4778], ["N", 1.0, 0.3333, 0.4778], ["Ga", 0.1667, 0.6667, 0.4357], ["Ga", 0.3333, 1.0, 0.4357], ["Ga", 0.1667, 0.1667, 0.4357], ["Ga", 0.3333, 0.5, 0.4357], ["Ga", 0.5, 0.8333, 0.4357], ["Ga", 0.5, 0.3333, 0.4357], ["Ga", 0.6667, 0.6667, 0.4357], ["Ga", 0.8333, 1.0, 0.4357], ["Ga", 0.6667, 0.1667, 0.4357], ["Ga", 0.8333, 0.5, 0.4357], ["Ga", 0.0, 0.8333, 0.4357], ["Ga", 1.0, 0.3333, 0.4357], ["N", 0.0, 0.5, 0.4219], ["N", 0.1667, 0.8333, 0.4219], ["N", 0.0, 0.0, 0.4219], ["N", 0.1667, 0.3333, 0.4219], ["N", 0.3333, 0.6667, 0.4219], ["N", 0.3333, 0.1667, 0.4219], ["N", 0.5, 0.5, 0.4219], ["N", 0.6667, 0.8333, 0.4219], ["N", 0.5, 0.0, 0.4219], ["N", 0.6667, 0.3333, 0.4219], ["N", 0.8333, 0.6667, 0.4219], ["N", 0.8333, 0.1667, 0.4219], ["Ga", 0.0, 0.5, 0.3799], ["Ga", 0.1667, 0.8333, 0.3799], ["Ga", 0.0, 0.0, 0.3799], ["Ga", 0.1667, 0.3333, 0.3799], ["Ga", 0.3333, 0.6667, 0.3799], ["Ga", 0.3333, 0.1667, 0.3799], ["Ga", 0.5, 0.5, 0.3799], ["Ga", 0.6667, 0.8333, 0.3799], ["Ga", 0.5, 0.0, 0.3799], ["Ga", 0.6667, 0.3333, 0.3799], ["Ga", 0.8333, 0.6667, 0.3799], ["Ga", 0.8333, 0.1667, 0.3799], ["N", 0.1667, 0.6667, 0.3661], ["N", 0.3333, 1.0, 0.3661], ["N", 0.1667, 0.1667, 0.3661], ["N", 0.3333, 0.5, 0.3661], ["N", 0.5, 0.8333, 0.3661], ["N", 0.5, 0.3333, 0.3661], ["N", 0.6667, 0.6667, 0.3661], ["N", 0.8333, 1.0, 0.3661], ["N", 0.6667, 0.1667, 0.3661], ["N", 0.8333, 0.5, 0.3661], ["N", 0.0, 0.8333, 0.3661], ["N", 1.0, 0.3333, 0.3661], ["H", 0.3333, 1.0, 0.3442], ["H", 0.1667, 0.1667, 0.3442], ["H", 0.3333, 0.5, 0.3442], ["H", 0.5, 0.8333, 0.3442], ["H", 0.6667, 0.6667, 0.3442], ["H", 0.6667, 0.1667, 0.3442], ["H", 0.8333, 0.5, 0.3442], ["H", 0.0, 0.8333, 0.3442], ["H", 1.0, 0.3333, 0.3442], ["Ga", 0.0027, 0.5011, 0.0002], ["Ga", 0.1659, 0.8308, 0.0034], ["Ga", 0.9944, 0.9982, 0.9997], ["Ga", 0.1622, 0.3286, 0.9996], ["Ga", 0.3327, 0.6635, 0.9993], ["Ga", 0.3331, 0.1664, 0.9989], ["Ga", 0.5005, 0.5011, 0.0006], ["Ga", 0.6657, 0.8337, 0.9986], ["Ga", 0.4995, 0.9984, 0.0015], ["Ga", 0.6676, 0.3326, 0.0004], ["Ga", 0.8328, 0.6667, 0.0004], ["Ga", 0.8305, 0.1661, 0.0018], ["N", 0.168, 0.6647, 0.015], ["N", 0.3338, 0.0021, 0.0138], ["N", 0.1668, 0.1645, 0.0128], ["N", 0.3309, 0.4944, 0.0135], ["N", 0.4978, 0.8313, 0.0135], ["N", 0.4996, 0.3315, 0.0133], ["N", 0.6672, 0.6673, 0.0138], ["N", 0.8294, 0.9996, 0.0146], ["N", 0.6643, 0.1665, 0.0146], ["N", 0.8337, 0.4991, 0.0133], ["N", 0.9982, 0.8338, 0.0142], ["N", 0.9989, 0.3333, 0.014], ["Ga", 0.1673, 0.6658, 0.0563], ["Ga", 0.3339, 0.0012, 0.056], ["Ga", 0.1668, 0.1665, 0.0553], ["Ga", 0.3328, 0.4991, 0.0555], ["Ga", 0.4999, 0.8325, 0.0555], ["Ga", 0.4997, 0.333, 0.0555], ["Ga", 0.6669, 0.6673, 0.0556], ["Ga", 0.8323, 0.9994, 0.0559], ["Ga", 0.6665, 0.1668, 0.0563], ["Ga", 0.8336, 0.5001, 0.0556], ["Ga", 0.9991, 0.8337, 0.056], ["Ga", 0.0002, 0.3337, 0.0559], ["N", 0.0, 0.5, 0.0696], ["N", 0.1667, 0.8333, 0.0696], ["N", 0.0, 0.0, 0.0696], ["N", 0.1667, 0.3333, 0.0696], ["N", 0.3333, 0.6667, 0.0696], ["N", 0.3333, 0.1667, 0.0696], ["N", 0.5, 0.5, 0.0696], ["N", 0.6667, 0.8333, 0.0696], ["N", 0.5, 0.0, 0.0696], ["N", 0.6667, 0.3333, 0.0696], ["N", 0.8333, 0.6667, 0.0696], ["N", 0.8333, 0.1667, 0.0696], ["Ga", 0.0, 0.5, 0.1117], ["Ga", 0.1667, 0.8333, 0.1117], ["Ga", 0.0, 0.0, 0.1117], ["Ga", 0.1667, 0.3333, 0.1117], ["Ga", 0.3333, 0.6667, 0.1117], ["Ga", 0.3333, 0.1667, 0.1117], ["Ga", 0.5, 0.5, 0.1117], ["Ga", 0.6667, 0.8333, 0.1117], ["Ga", 0.5, 0.0, 0.1117], ["Ga", 0.6667, 0.3333, 0.1117], ["Ga", 0.8333, 0.6667, 0.1117], ["Ga", 0.8333, 0.1667, 0.1117], ["N", 0.1667, 0.6667, 0.1254], ["N", 0.3333, 1.0, 0.1254], ["N", 0.1667, 0.1667, 0.1254], ["N", 0.3333, 0.5, 0.1254], ["N", 0.5, 0.8333, 0.1254], ["N", 0.5, 0.3333, 0.1254], ["N", 0.6667, 0.6667, 0.1254], ["N", 0.8333, 1.0, 0.1254], ["N", 0.6667, 0.1667, 0.1254], ["N", 0.8333, 0.5, 0.1254], ["N", 0.0, 0.8333, 0.1254], ["N", 1.0, 0.3333, 0.1254], ["Ga", 0.1667, 0.6667, 0.1675], ["Ga", 0.3333, 1.0, 0.1675], ["Ga", 0.1667, 0.1667, 0.1675], ["Ga", 0.3333, 0.5, 0.1675], ["Ga", 0.5, 0.8333, 0.1675], ["Ga", 0.5, 0.3333, 0.1675], ["Ga", 0.6667, 0.6667, 0.1675], ["Ga", 0.8333, 1.0, 0.1675], ["Ga", 0.6667, 0.1667, 0.1675], ["Ga", 0.8333, 0.5, 0.1675], ["Ga", 0.0, 0.8333, 0.1675], ["Ga", 1.0, 0.3333, 0.1675], ["N", 0.0, 0.5, 0.1813], ["N", 0.1667, 0.8333, 0.1813], ["N", 0.0, 0.0, 0.1813], ["N", 0.1667, 0.3333, 0.1813], ["N", 0.3333, 0.6667, 0.1813], ["N", 0.3333, 0.1667, 0.1813], ["N", 0.5, 0.5, 0.1813], ["N", 0.6667, 0.8333, 0.1813], ["N", 0.5, 0.0, 0.1813], ["N", 0.6667, 0.3333, 0.1813], ["N", 0.8333, 0.6667, 0.1813], ["N", 0.8333, 0.1667, 0.1813], ["Ga", 0.0, 0.5, 0.2233], ["Ga", 0.1667, 0.8333, 0.2233], ["Ga", 0.0, 0.0, 0.2233], ["Ga", 0.1667, 0.3333, 0.2233], ["Ga", 0.3333, 0.6667, 0.2233], ["Ga", 0.3333, 0.1667, 0.2233], ["Ga", 0.5, 0.5, 0.2233], ["Ga", 0.6667, 0.8333, 0.2233], ["Ga", 0.5, 0.0, 0.2233], ["Ga", 0.6667, 0.3333, 0.2233], ["Ga", 0.8333, 0.6667, 0.2233], ["Ga", 0.8333, 0.1667, 0.2233], ["N", 0.1667, 0.6667, 0.2371], ["N", 0.3333, 1.0, 0.2371], ["N", 0.1667, 0.1667, 0.2371], ["N", 0.3333, 0.5, 0.2371], ["N", 0.5, 0.8333, 0.2371], ["N", 0.5, 0.3333, 0.2371], ["N", 0.6667, 0.6667, 0.2371], ["N", 0.8333, 1.0, 0.2371], ["N", 0.6667, 0.1667, 0.2371], ["N", 0.8333, 0.5, 0.2371], ["N", 0.0, 0.8333, 0.2371], ["N", 1.0, 0.3333, 0.2371], ["H", 0.3333, 1.0, 0.259], ["H", 0.1667, 0.1667, 0.259], ["H", 0.3333, 0.5, 0.259], ["H", 0.5, 0.8333, 0.259], ["H", 0.6667, 0.6667, 0.259], ["H", 0.6667, 0.1667, 0.259], ["H", 0.8333, 0.5, 0.259], ["H", 0.0, 0.8333, 0.259], ["H", 1.0, 0.3333, 0.259], ["Hf", 0.0739, 0.2221, 0.7208], ["O", 0.5475, 0.7286, 0.8078], ["Hf", 0.1797, 0.489, 0.9359], ["O", 0.6115, 0.5114, 0.9089], ["Hf", 0.2859, 0.5373, 0.669], ["O", 0.6663, 0.9674, 0.7546], ["O", 0.5375, 0.3545, 0.7394], ["Hf", 0.9289, 0.8509, 0.7251], ["O", 0.3523, 0.1725, 0.9569], ["O", 0.7852, 0.1602, 0.8007], ["O", 0.8218, 0.1559, 0.6417], ["O", 0.7783, 0.8217, 0.6974], ["In", 0.3174, 0.9789, 0.9388], ["Hf", 0.6558, 0.1426, 0.9357], ["In", 0.2779, 0.5597, 0.7418], ["Hf", 0.7326, 0.4528, 0.7215], ["Hf", 0.4498, 0.5216, 0.8762], ["O", 0.2844, 0.4436, 0.9046], ["Hf", 0.0255, 0.9209, 0.883], ["O", 0.6579, 0.3181, 0.9595], ["O", 0.1884, 0.3811, 0.6428], ["O", 0.1262, 0.6535, 0.8016], ["O", 0.6582, 0.8319, 0.9599], ["O", 0.4871, 0.5935, 0.7414], ["O", 0.9704, 0.0141, 0.9618], ["O", 0.6648, 0.3152, 0.6447], ["O", 0.151, 0.8467, 0.6436], ["O", 0.6942, 0.9978, 0.8496], ["O", 0.0241, 0.0576, 0.8546], ["O", 0.2329, 0.2823, 0.7503], ["O", 0.7534, 0.7819, 0.7522], ["O", 0.3721, 0.2955, 0.8754], ["Hf", 0.6022, 0.8011, 0.7263], ["O", 0.9896, 0.3359, 0.9135], ["Hf", 0.7332, 0.7268, 0.793], ["O", 0.6493, 0.9554, 0.6917], ["O", 0.4929, 0.1514, 0.8331], ["O", 0.0248, 0.0432, 0.6955], ["Hf", 0.4643, 0.8646, 0.6701], ["O", 0.7301, 0.0478, 0.911], ["Hf", 0.1706, 0.0183, 0.6681], ["O", 0.9792, 0.4824, 0.643], ["O", 0.6026, 0.4956, 0.8542], ["Hf", 0.9699, 0.4447, 0.8791], ["O", 0.4877, 0.4909, 0.6429], ["O", 0.3196, 0.1546, 0.6404], ["O", 0.365, 0.2264, 0.7888], ["O", 0.8198, 0.3984, 0.759], ["O", 0.0099, 0.0153, 0.6432], ["O", 0.408, 0.8778, 0.8027], ["In", 0.6854, 0.6984, 0.9363], ["Hf", 0.5478, 0.2866, 0.8632], ["O", 0.8468, 0.6689, 0.9604], ["Hf", 0.3991, 0.0575, 0.7948], ["O", 0.0836, 0.6293, 0.8566], ["O", 0.2848, 0.9733, 0.7489], ["O", 0.5131, 0.9958, 0.6401], ["Hf", 0.9717, 0.5854, 0.7695], ["Hf", 0.5191, 0.3445, 0.9377], ["O", 0.1361, 0.8596, 0.9119], ["O", 0.318, 0.6259, 0.9613], ["O", 0.4252, 0.9316, 0.905], ["O", 0.2087, 0.6741, 0.6829], ["Hf", 0.7594, 0.1807, 0.7597], ["Hf", 0.9081, 0.1159, 0.8294], ["O", 0.1277, 0.6298, 0.7429], ["O", 0.3779, 0.9618, 0.6929], ["O", 0.2, 0.4249, 0.7063], ["Hf", 0.3393, 0.6568, 0.8152], ["O", 0.2996, 0.522, 0.7843], ["Hf", 0.8444, 0.0178, 0.6696], ["O", 0.3947, 0.7864, 0.8583], ["Hf", 0.1558, 0.1225, 0.7813], ["Hf", 0.7809, 0.5936, 0.8783], ["O", 0.0233, 0.5255, 0.9605], ["Hf", 0.5772, 0.9001, 0.8826], ["In", 0.6238, 0.9423, 0.8037], ["O", 0.0224, 0.0177, 0.7494], ["O", 0.3614, 0.6966, 0.6396], ["In", 0.453, 0.1417, 0.7244], ["O", 0.8943, 0.4931, 0.6927], ["O", 0.9104, 0.7004, 0.7955], ["O", 0.8529, 0.6671, 0.6455], ["O", 0.5021, 0.0156, 0.9611], ["O", 0.9166, 0.2079, 0.6906], ["O", 0.7729, 0.3994, 0.8646], ["O", 0.1523, 0.6218, 0.9093], ["Hf", 0.9572, 0.145, 0.9366], ["O", 0.9122, 0.7525, 0.8526], ["O", 0.6369, 0.4954, 0.6901], ["In", 0.1577, 0.262, 0.8752], ["O", 0.4036, 0.7803, 0.7297], ["O", 0.1828, 0.9061, 0.8592], ["O", 0.0754, 0.2029, 0.8053], ["O", 0.7013, 0.8485, 0.6423], ["O", 0.4843, 0.6785, 0.6856], ["O", 0.5248, 0.4968, 0.9613], ["In", 0.6607, 0.6619, 0.6645], ["Hf", 0.0731, 0.777, 0.8243], ["O", 0.1206, 0.3088, 0.9598], ["O", 0.8133, 0.174, 0.962], ["O", 0.8932, 0.5493, 0.9062], ["O", 0.823, 0.926, 0.8089], ["O", 0.5517, 0.1351, 0.7649], ["O", 0.1787, 0.9609, 0.802], ["O", 0.0761, 0.8283, 0.6983], ["O", 0.3294, 0.1801, 0.6941], ["O", 0.9523, 0.2408, 0.7474], ["O", 0.6062, 0.524, 0.7911], ["Hf", 0.0194, 0.6557, 0.6662], ["O", 0.8522, 0.7754, 0.9046], ["Hf", 0.2462, 0.8182, 0.7217], ["Hf", 0.2435, 0.787, 0.8814], ["Hf", 0.8188, 0.3053, 0.6703], ["O", 0.9998, 0.3009, 0.8566], ["O", 0.3302, 0.5205, 0.8455], ["O", 0.5627, 0.2273, 0.9068], ["In", 0.4886, 0.3191, 0.6646], ["Hf", 0.0071, 0.6742, 0.9389], ["O", 0.1684, 0.8244, 0.9642], ["Hf", 0.4438, 0.4207, 0.7665], ["O", 0.0667, 0.1021, 0.9072], ["O", 0.5717, 0.7213, 0.8919], ["O", 0.6767, 0.2541, 0.7055], ["O", 0.8882, 0.6513, 0.7377]]}, "definitions": "The barrier for holes is the channel's valence edge less the insulator's, and that for electrons is the insulator's conduction edge less the channel's. By our own rule, the glass's valence edge passes over one filled level for every 20 anions, which in oxides usually puts it 0.2 to 0.7 eV under the highest, and with nitrogen can put it further. Its conduction edge passes over up to as many empty levels that are spread over fewer than ten atoms.", "run_times": ["r²SCAN and HSE06 on the channel's crystal (4 atoms): 11 s on 16 vCPUs (Intel Xeon).", "melt, quench and vibrations of the glass with PET-MAD, 6 runs (116 atoms): 917 to 993 s each on 4 vCPUs (Intel Xeon).", "r²SCAN relaxation of the glass in the DFT code, 6 runs (116 atoms): 308 to 1,742 s each on 16 vCPUs (AMD EPYC, Intel Xeon).", "levels of the glass in the DFT code, once with HSE06 and twice with dielectric-dependent PBE0, 6 runs (116 atoms): 641 to 808 s each on 16 vCPUs (AMD EPYC).", "melt and quench of the insulator on the channel with PET-MAD, 10 runs (293 atoms): 1,202 to 4,118 s each on 16 vCPUs (AMD EPYC).", "r²SCAN relaxation of the stack in the DFT code, 10 runs (383 atoms): 450 to 1,464 s each on 16 vCPUs (AMD EPYC, Intel Xeon)."]}